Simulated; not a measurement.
{"formula": "BaNi2S4", "space_group": "P2_1/m", "property": "surface energy and band edges", "of": {"face": "(0 1 0)", "termination": "half a plane of NiS2, with BaNiS2 at 1.63 Å beneath it as cut"}, "method": {"name": "r²SCAN on a slab, with HSE06 for the band edges that are marked so", "program": "dft", "known_error": "In our tests on ten faces, ionisation energies were on average 0.4 eV off in HSE06 and 0.8 in r²SCAN, and up to 1.1 and 1.7 too low (MgO), and seven faces' affinities 0.3 and 0.4 eV off on average, and up to 0.9 and 1.2; the surface energy is untested."}, "notes": ["The slab has no spin, so any moment that Ni would take up at the face is left out.", "The band edges are the crystal's own, and leave out the face's states in the gap.", "The cut leaves half of one plane on each side, and a face that ends in a whole plane can have very different values.", "The cut breaks 9.1 Ba–S (3.27 to 3.38 Å) and 6.9 Ni–S (2.19 to 2.21 Å) bonds per nm², for the two new faces together.", "The slab is bare and stoichiometric. A learned potential (PET-OMat) chose its cut and starting positions, from which r²SCAN relaxed it, with its middle held. A reconstruction may have been missed."], "caution": "Some of these results are doubtful; see the notes after them.", "values": {"surface_energy_J_per_m2": 0.82, "ionisation_energy_eV": 5.02, "electron_affinity_eV": 4.24, "ionisation_energy_hse06_eV": 5.99, "electron_affinity_hse06_eV": 4.02, "gap_at_face_eV": 0.2, "filled_surface_states_above_valence_top_eV": 0.19, "empty_surface_states_below_conduction_bottom_eV": 0.38, "tensile_surface_stress_averaged_over_directions_N_per_m": -0.1, "outer_atoms_move_out_from_slab_middle_A": {"S": 0.02, "Ni": -0.36}}, "structure": {"cell": {"a": 6.495, "b": 6.515, "c": 7.145, "beta": 109.43}, "sites": [["Ba", "2e", 0.2825, 0.25, 0.4927], ["Ni", "2a", 0, 0, 0], ["Ni", "2e", 0.5125, 0.25, 0.0079], ["S", "2e", 0.0254, 0.25, 0.8004], ["S", "2e", 0.7909, 0.25, 0.5134], ["S", "4f", 0.3595, 0.0034, 0.1237]], "relaxed_in": "r²SCAN", "starting_structure": "a guess, made by putting other elements into another crystal's structure, and relaxing or resizing it with learned potentials", "slab": {"atoms": 84, "thickness_A": 19.5, "surface_cell": {"a": 6.49, "b": 13.59, "gamma": 97.4}}}, "ground_state": {"method": "r²SCAN", "program": "dft", "energy_above_hull_meV_per_atom": 33, "magnetic_order": "none"}, "notes_on_the_results": {"notes": ["Relaxing forms new Ni–S bonds of 2.14 Å in place of severed ones.", "It moves Ni atoms by up to 1.4 Å, so the values are of a face that has rearranged, and may no longer end as it was cut.", "The remaining notes are on the crystal's structure and ground state.", "At its size, the gap in r²SCAN is typically 20 to 40% too narrow, by our tests, and can be under half the real one."]}, "run_times": {"this_property": ["The learned potential PET-OMat, first guess at the structure, which DFT may not use (14 atoms): 8 s on 4 vCPUs (Intel Xeon).", "The learned potential PET-OMat, screening and relaxations of candidate slabs, 3 runs (at most 128 atoms): from 81 s (1 face) to 12 min (16 faces) on 16 vCPUs, summing to 15 min.", "r²SCAN single point, 31 runs: from 14 s (56 atoms, 6 k-points, cell with vacuum) to 5.5 min (84 atoms, 45 k-points, cell with vacuum) on 16 vCPUs, summing to 44 min.", "r²SCAN single point, 4 runs: from 36 s (14 atoms, 5×5×5 k-mesh) to 1.8 min (14 atoms, 120 k-points) on 4 vCPUs (Intel Xeon), summing to 3.8 min.", "r²SCAN relaxation in a fixed cell, 10 runs (cell with vacuum): from 29 s (42 atoms, 16 k-points, 5 steps) to 4.5 min (56 atoms, 8 k-points, 18 steps) on 16 vCPUs, summing to 19 min.", "r²SCAN single point with band energies, 5 runs (cell with vacuum): from 29 s (42 atoms, 25 k-points, bands at 16 k-points) to 5.5 min (84 atoms, 15 k-points, bands at 14 k-points) on 16 vCPUs, summing to 14 min.", "r²SCAN single point with band energies, 2 runs (14 atoms, bands at 1 k-point): 23 s (48 k-points) and 28 s (80 k-points) on 4 vCPUs (Intel Xeon).", "HSE06 single point with band energies (14 atoms, 48 k-points, bands at 4 k-points): 26 s on 16 vCPUs (Intel Xeon).", "HSE06 single point, 5 runs (cell with vacuum): from 37 s (28 atoms, 9 k-points) to 7.2 min (56 atoms, 6 k-points) on 16 vCPUs, summing to 14 min.", "Together these used 29 vCPU-hours.", "These runs were for 8 cuts of its faces together."]}}